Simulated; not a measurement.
{"formula": "AgNO3", "space_group": "R3c", "property": "relaxed structure and formation energy", "method": {"name": "r²SCAN", "program": "dft", "known_error": "On oxides and halides in our tests, it missed measured formation enthalpies by 0.07 eV per atom and volumes by 1% on average. Its competing phases and elements may have used any of our builds. Put on one zero, their energies agreed within 0.13 meV per atom in nine of ten, but about one magnetic run in fifty ended in another state."}, "notes": ["A learned potential took the relaxation's first steps, and DFT finished it. No distortion of lower symmetry was looked for, except any that an order of spins or orbitals brings, so the crystal may be unstable against one.", "The hull is built from a list of measured and predicted phases of these elements, in the same method. Most of those were relaxed by a learned potential and then loosely by DFT, which in a few left the potential's cell as it was.", "In our tests the cohesive energies of 22 transition metals missed by 0.4 eV per atom on average, and a compound carries its elements' errors in proportion.", "The formation energy is relative to fcc Ag, N₂ molecules and O₂ molecules.", "r²SCAN puts Cu's and Ag's filled d levels too high, so such a compound's gap is typically 0.8 to 1.5 eV too narrow, and can close."], "structure": {"cell": {"a": 5.155, "c": 16.388}, "sites": [["Ag", "6a", 0, 0, 0], ["N", "6a", 0, 0, 0.2246], ["O", "18b", 0.1263, 0.3981, 0.3907]], "relaxed_in": "r²SCAN", "before_relaxation": {"source": "a calculated one from the Materials Project", "space_group": "R3c", "cell": {"a": 5.152, "c": 16.325}, "sites": [["Ag", "6a", 0, 0, 0], ["N", "6a", 0, 0, 0.2265], ["O", "18b", 0.1223, 0.3973, 0.3925]]}}, "values": {"formation_energy_eV_per_atom": -0.296, "energy_above_hull_meV_per_atom": 0, "cohesive_energy_eV_per_atom": 3.53, "band_gap_eV": 2.22, "gap_is_direct": false, "least_direct_gap_eV": 2.39, "density_g_per_cm3": 4.49, "volume_Å3_per_atom": 12.57, "magnetic_order": "none", "dimensions_of_bonding": 3, "is_polar": true, "nearest_neighbours_Å": {"N–O": 1.26, "Ag–O": 2.41}, "neighbours": {"Ag": "6 O (3 at 2.41 and 3 at 2.55 Å) [AgO₆ octahedron, angles 76 to 106°]", "N": "3 O at 1.26 Å", "O": "1 N at 1.26 Å and 2 Ag at 2.41 and 2.55 Å"}, "lowest_mixture_of_other_formulas": [{"formula": "Ag(NO3)2", "space_group": "P2_1/c", "share_of_atoms": 0.847, "formation_energy_eV_per_atom": -0.252, "structure_is_by_analogy": true}, {"formula": "Ag3O", "space_group": "P-31m", "share_of_atoms": 0.141, "formation_energy_eV_per_atom": -0.128, "structure_is_from": "the Materials Project"}, {"formula": "N2", "space_group": "Pa-3", "share_of_atoms": 0.012, "formation_energy_eV_per_atom": -0.016, "structure_is_from": "the Materials Project"}], "energy_above_that_mixture_meV_per_atom": -64}, "measured": ["Measured on AgNO3 (Pbca): density 4.352 g/cm³ (given as specific gravity).", "Measured on AgNO3 (orthorhombic, Pbca): density 4.35 g/cm³.", "Measured on AgNO3 (Pbca): formation enthalpy -0.25784 eV/atom (298.15 K).", "Measured on AgNO3 (Pbca): formation enthalpy -124.4 kJ/mol (298 K).", "Measured on AgNO3 (Pbca): formation enthalpy -123.1 kJ/mol (298 K).", "Measured on AgNO3 (Pbca): volume 12.97 Å³/atom (diffraction)."], "notes_on_the_results": {"notes": ["Through its 6 O, Ag shares corners with 6 Ag (Ag–O–Ag 109°) and 6 N. Through its 3 O, N shares corners with 6 Ag.", "Another structure of this formula, one from the Materials Project in space group Pbca, lies 4 meV per atom below the crystal, which counts as a tie, and has nearly the same volume.", "No moments survive from a start with parallel spins.", "The band gap is indirect, from a point near k = (0.29, 0.29, 0) to Γ. The least direct gap lies at Γ. Here k is in the reciprocal axes of the conventional cell."]}, "run_times": {"relaxation_and_ground_state": ["r²SCAN single point, 2 runs (10 atoms): 5 s (108 k-points, spin-polarised) and 7 s (320 k-points) on 4 vCPUs (AMD EPYC 9R45).", "r²SCAN relaxation (10 atoms, 108 k-points, 8 steps): 17 s on 4 vCPUs (Intel Xeon).", "r²SCAN single point with band energies, 3 runs (10 atoms, 108 k-points): from 5 s (bands at 8 k-points) to 10 s (bands at 65 k-points) on 4 vCPUs (Intel Xeon 6975P-C), summing to 21 s.", "Together these used 3.3 vCPU-minutes."]}}